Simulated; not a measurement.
{"formula": "C15H12Br2N2O3", "space_group": "Cc", "property": "relaxed structure and formation energy", "method": {"name": "r²SCAN+rVV10", "program": "dft", "known_error": "On molecular and organic crystals with hydrogen in our tests, none with a Hubbard U, it put 14 formation energies 0.1 eV per atom below their measured enthalpies, and made volumes 5% too small, on average. Its competing phases and elements may have used any of our builds. Put on one zero, their energies agreed within 0.13 meV per atom in nine of ten, but about one magnetic run in fifty ended in another state."}, "notes": ["The hull is built from a list of measured and predicted phases of these elements, in the same method. Most of those were relaxed by a learned potential and then loosely by DFT, which in a few left the potential's cell as it was.", "The formation energy leaves out zero-point energy, which matters with so much hydrogen, and in our tests those of compounds rich in N–H bonds lay 0.06 to 0.19 eV per atom below their measured enthalpies.", "The cohesive energy is relative to free atoms, and not to free molecules.", "An organic compound can lie far above the hull and still keep, since its bonds change only over high barriers.", "The groups are judged by their atoms' distances, and leave out bonds to metals.", "A label such as C1 counts that element's sites, in the structure's order.", "The formation energy is relative to graphite, H₂ molecules, O₂ molecules, N₂ molecules and solid Br₂.", "Our list of phases has no other structure of this formula, so none was compared.", "In a crystal of molecules, the gap in r²SCAN+rVV10 was typically 35 to 45% narrower than by G₀W₀ in our tests."], "values": {"formation_energy_eV_per_atom": -0.136, "energy_above_hull_meV_per_atom": 325, "cohesive_energy_eV_per_atom": 4.98, "band_gap_eV": 2.46, "gap_is_direct": false, "least_direct_gap_eV": 2.54, "density_g_per_cm3": 1.97, "volume_Å3_per_atom": 10.63, "magnetic_order": "none", "covalent_groups_of_non_metals_per_formula_unit": {"C15H12Br2N2O3": 1}, "dimensions_of_bonding": 0, "is_polar": true, "nearest_neighbours_Å": {"H–N": 1.02, "H–O": 1.02, "C–H": 1.08, "C–O": 1.23, "C–N": 1.29, "C–C": 1.38, "C–Br": 1.89}, "neighbours": {"C1, C2, C4, C8, C12 and C14": "1 H at 1.08 Å and 2 C at 1.38 to 1.40 Å (C–C–C 119 to 122°)", "C3": "3 H at 1.09 Å and 1 O at 1.43 Å", "C5 and C6": "2 C at 1.38 to 1.40 Å (121 to 122° apart) and 1 Br at 1.89 to 1.90 Å", "C7 and C15": "1 O at 1.33 to 1.36 Å and 2 C at 1.39 to 1.42 Å", "C9 and C13": "3 C at 1.40 to 1.48 Å", "C10": "1 H at 1.09 Å, 1 N at 1.29 Å and 1 C at 1.45 Å (N–C–C 118°)", "C11": "1 O at 1.23 Å, 1 N at 1.37 Å and 1 C at 1.48 Å", "H1, H2, H3, H4, H5, H7, H8, H9, H11 and H12": "1 C at 1.08 to 1.09 Å", "H6": "1 O at 1.02 Å, facing 1 N at 1.59 Å (O–H···N 148°)", "H10": "1 N at 1.02 Å, facing 1 O at 1.86 Å (N–H···O 129°)", "O1": "1 H at 1.02 Å and 1 C at 1.33 Å", "O2": "1 C at 1.23 Å", "O3": "2 C at 1.36 and 1.43 Å (119° apart)", "N1": "1 C at 1.29 Å and 1 N at 1.34 Å (C–N–N 121°)", "N2": "1 H at 1.02 Å, 1 N at 1.34 Å and 1 C at 1.37 Å (N–N–C 118°)", "Br1 and Br2": "1 C at 1.89 to 1.90 Å"}, "lowest_mixture_of_other_formulas": [{"formula": "C", "share_of_atoms": 0.426}, {"formula": "NH4Br", "space_group": "P-43m", "share_of_atoms": 0.353, "formation_energy_eV_per_atom": -0.6, "structure_is_from": "the Materials Project"}, {"formula": "H2O", "space_group": "R-3", "share_of_atoms": 0.176, "formation_energy_eV_per_atom": -1.067, "structure_is_from": "the Materials Project"}, {"formula": "CO2", "space_group": "Pa-3", "share_of_atoms": 0.044, "formation_energy_eV_per_atom": -1.384, "structure_is_from": "the Materials Project"}], "energy_above_that_mixture_meV_per_atom": 325}, "structure": {"cell": {"a": 10.434, "b": 12.882, "c": 10.793, "beta": 94.83}, "sites": [["C", "4a", 0, 0.0243, 0], ["C", "4a", 0.0058, 0.1066, 0.0832], ["C", "4a", 0.0199, 0.2746, 0.2472], ["C", "4a", 0.1499, 0.3526, 0.8026], ["C", "4a", 0.159, 0.2643, 0.7308], ["C", "4a", 0.1933, 0.3483, 0.928], ["C", "4a", 0.2112, 0.1715, 0.7798], ["C", "4a", 0.2455, 0.2587, 0.981], ["C", "4a", 0.2547, 0.1694, 0.9079], ["C", "4a", 0.3034, 0.0744, 0.9658], ["C", "4a", 0.3543, 0.1817, 0.3686], ["C", "4a", 0.3984, 0.3662, 0.3418], ["C", "4a", 0.4019, 0.2815, 0.4232], ["C", "4a", 0.4452, 0.4626, 0.3792], ["C", "4a", 0.4552, 0.297, 0.5466], ["H", "4a", 0.0137, 0.3508, 0.2901], ["H", "4a", 0.0397, 0.0499, 0.531], ["H", "4a", 0.0529, 0.0959, 0.1754], ["H", "4a", 0.1205, 0.2526, 0.2431], ["H", "4a", 0.1064, 0.4226, 0.7625], ["H", "4a", 0.2531, 0.0299, 0.7626], ["H", "4a", 0.2774, 0.2542, 0.079], ["H", "4a", 0.3309, 0.0746, 0.0657], ["H", "4a", 0.3582, 0.3538, 0.2472], ["H", "4a", 0.3728, 0.1059, 0.5396], ["H", "4a", 0.4383, 0.4732, 0.8143], ["H", "4a", 0.4701, 0.2827, 0.8007], ["O", "4a", 0.2174, 0.0884, 0.7067], ["O", "4a", 0.3208, 0.1724, 0.2569], ["O", "4a", 0.4569, 0.2148, 0.6253], ["N", "4a", 0.3088, 0.0072, 0.397], ["N", "4a", 0.349, 0.0981, 0.4467], ["Br", "4a", 0.0904, 0.2657, 0.5631], ["Br", "4a", 0.1716, 0.4679, 0.027]], "relaxed_in": "r²SCAN+rVV10", "before_relaxation": {"source": "a measured one from the Crystallography Open Database", "space_group": "Cc", "cell": {"a": 10.886, "b": 12.956, "c": 10.965, "beta": 96.48}, "sites": [["C", "4a", 0, 0.0285, 0], ["C", "4a", 0.0057, 0.1094, 0.0812], ["C", "4a", 0.0207, 0.2789, 0.2447], ["C", "4a", 0.1543, 0.351, 0.8019], ["C", "4a", 0.1606, 0.2629, 0.7312], ["C", "4a", 0.1957, 0.3458, 0.9246], ["C", "4a", 0.2119, 0.1713, 0.7792], ["C", "4a", 0.2464, 0.2572, 0.979], ["C", "4a", 0.2539, 0.1684, 0.9048], ["C", "4a", 0.3032, 0.0736, 0.9637], ["C", "4a", 0.3562, 0.1797, 0.3692], ["C", "4a", 0.4031, 0.3626, 0.3433], ["C", "4a", 0.4067, 0.2793, 0.4247], ["C", "4a", 0.4479, 0.4567, 0.3807], ["C", "4a", 0.4583, 0.294, 0.5451], ["H", "4a", 0.024, 0.3455, 0.2833], ["H", "4a", 0.0311, 0.0358, 0.5253], ["H", "4a", 0.0417, 0.0997, 0.1614], ["H", "4a", 0.1032, 0.2538, 0.2413], ["H", "4a", 0.1227, 0.4122, 0.7669], ["H", "4a", 0.2728, 0.0514, 0.7331], ["H", "4a", 0.2749, 0.2559, 0.0621], ["H", "4a", 0.33, 0.0714, 0.0472], ["H", "4a", 0.3695, 0.3535, 0.2623], ["H", "4a", 0.3851, 0.097, 0.5265], ["H", "4a", 0.4434, 0.4885, 0.8255], ["H", "4a", 0.4764, 0.2682, 0.7913], ["O", "4a", 0.2162, 0.0896, 0.7057], ["O", "4a", 0.3226, 0.1701, 0.2596], ["O", "4a", 0.4597, 0.2128, 0.6246], ["N", "4a", 0.3081, 0.0066, 0.3958], ["N", "4a", 0.3509, 0.0982, 0.4477], ["Br", "4a", 0.0927, 0.2667, 0.5613], ["Br", "4a", 0.175, 0.4645, 0.0202]]}}, "measured": ["Measured at 298 K: a = 10.886 Å, b = 12.956 Å, c = 10.965 Å and β = 96.48° (Cao and Lu, Acta Crystallographica E, 2009; COD 2222328). The relaxed volume is 5.9% smaller. In the measured cell, the relaxed fractional coordinates put every atom but H within 0.09 Å of its measured place, and every H within 0.48 Å. A measured place of H is often rough, above all where it was found with X-rays, which hardly see H and put it too near the atom that it is bonded to."], "notes_on_the_results": {"notes": ["DFT reaches this structure both by itself and after a learned potential has taken the relaxation's first steps. No distortion of lower symmetry was looked for, except any that an order of spins or orbitals brings, so the crystal may be unstable against one.", "Its volume ends 6% smaller than in the measured structure from which it began. The calculation leaves out thermal and zero-point expansion.", "The strongest bonds, judged by their lengths, form separate C₁₅H₁₂O₃N₂Br₂ groups, and the shortest contact between those is H–H at 2.18 Å. Between atoms other than H it is O–O at 3.17 Å.", "No moments survive from a start with parallel spins.", "The band gap is indirect, from Γ to the zone-boundary point k = (0, 1, 0). The least direct gap lies at the zone-boundary point k = (0, 1, 0). Here k is in the reciprocal axes of the conventional cell."]}, "run_times": {"relaxation_and_ground_state": ["The learned potential PET-MAD, first guess at the structure, which DFT may not use (68 atoms): 40 s on 4 vCPUs (AMD EPYC).", "r²SCAN+rVV10 single point, 2 runs (68 atoms, spin-polarised): 43 s (16 k-points) and 43 s (18 k-points) on 16 vCPUs (Intel Xeon).", "r²SCAN+rVV10 relaxation, 5 runs (68 atoms): from 15 s (8 k-points, 3 steps) to 73 s (16 k-points, 14 steps) on 16 vCPUs (Intel Xeon), summing to 3.9 min.", "r²SCAN+rVV10 single point with band energies, 2 runs (68 atoms, 18 k-points): 27 s (bands at 12 k-points) and 1.7 min (bands at 52 k-points) on 16 vCPUs (Intel Xeon).", "Together these used 2.0 vCPU-hours."]}}